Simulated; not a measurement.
{"formula": "NaFe(PO4)F", "space_group": "Pbcn", "property": "refractive index and optical absorption", "method": {"name": "r²SCAN+U by independent particles, moved to HSE06's gap, without excitons, local fields, phonons or spin–orbit coupling", "program": "dft", "known_error": "We have no test on magnets, and in our tests on 54 other crystals with direct gaps over 1.2 eV, it missed the refractive index measured below the gap by 3% on average."}, "notes": ["In a magnet one shift for all transitions is crude, and those within an ion's own shell, which colour many such crystals, are missing.", "The onsets share the error of HSE06's gap. In our tests on 44 magnetic insulators of 3d metals, HSE06 missed the measured gap, mostly an edge of absorption, by 0.7 eV on average, and was usually too wide.", "The remaining notes are on the crystal's structure and ground state.", "A real form can lie above another if it is made at high pressure or temperature. DFT can also misrank two forms, as r²SCAN puts rutile above anatase, and hcp Co above bcc.", "In our tests on oxides, the gap in r²SCAN with a U missed measured ones by 0.5 eV on average, and was about as often too wide as too narrow.", "r²SCAN+U can choose the wrong magnetic order, or give one to a crystal that really has none."], "caution": "The crystal's structure or ground state is in some doubt; see the notes after the results.", "structure": {"cell": {"a": 5.091, "b": 14.116, "c": 11.387}, "sites": [["Na", "8d", 0.2407, 0.2524, 0.1591], ["Fe", "8d", 0.2155, 0.0218, 0.6672], ["P", "8d", 0.1995, 0.3882, 0.9049], ["O", "8d", 0.0959, 0.411, 0.6173], ["O", "8d", 0.1441, 0.0299, 0.345], ["O", "8d", 0.2304, 0.2073, 0.3567], ["O", "8d", 0.2546, 0.3926, 0.038], ["F", "4c", 0, 0.4126, 0.25], ["F", "4c", 0, 0.8763, 0.25]], "relaxed_in": "r²SCAN+U (U = 2.5 eV on Fe)", "starting_structure": "a measured one from the Crystallography Open Database"}, "values": {"refractive_index_at_long_wavelengths": 1.66, "electronic_permittivity": 2.77, "refractive_index_at_589_nm": 1.7, "refractive_index_at_589_nm_by_polarisation": {"along a": 1.7, "along b": 1.71, "along c": 1.7}, "birefringence_at_long_wavelengths": 0.011, "birefringence_at_589_nm": 0.013, "abbe_number": 21, "onset_of_direct_absorption_at_1_per_μm_eV": 3.79, "onset_above_band_gap_eV": 0.01, "onset_of_direct_absorption_at_10_per_μm_eV": 4.0, "direct_absorption_at_589_nm_per_μm": 0, "efficiency_of_an_ideal_solar_cell_0.5_μm_thick_by_direct_absorption_percent": 0.3}, "ground_state": {"method": "r²SCAN+U", "program": "dft", "energy_above_hull_meV_per_atom": 48, "magnetic_order": "antiferromagnetic"}, "notes_on_the_results": {"notes": ["Every transition is moved up by 1.12 eV, which makes the least direct gap 3.79 eV, as in HSE06. That is also its band gap, to within 0.02 eV.", "The transition across r²SCAN+U's least direct gap is weak: its Kane energy 2|p|²/m is 0.06 eV, as a mean over polarisations (0.08 along a, 0.09 along b and 0.02 along c). Several states lie at each end, and the Kane energy is summed over those at one end. The first transition at that point whose mean Kane energy is 1 eV or more lies 2.24 eV higher.", "The polarisations' onsets lie close together: their spread, from where one reaches 1 per μm to where all do, is 0.05 eV.", "Up to 11 eV, the mean ε₂, smoothed by 0.1 eV, has peaks of 1.4 at 4.3 eV, 1.4 at 5.3 eV and 1.5 at 6.1 eV.", "The remaining notes are on the crystal's structure and ground state.", "The crystal lies 48 meV per atom above another structure of this formula, one from our own calculations in space group C2/c."]}, "run_times": {"this_property": ["HSE06 single point with band energies (128 atoms, 6 k-points, bands at 3 k-points, spin-polarised): 6.8 min on 32 vCPUs (Intel Xeon).", "r²SCAN+U single point with independent-particle optics (128 atoms, 24 k-points, 12-point k-mesh for the optics, 926 bands, k·p interpolation between the k-points, spin-polarised): 7.7 min on 16 vCPUs (AMD EPYC).", "r²SCAN+U single point with independent-particle optics (128 atoms, 24 k-points, 1 k-point for the optics, 272 empty bands, spin-polarised): 12 min on 32 vCPUs (Intel Xeon).", "Together these used 12 vCPU-hours."]}}